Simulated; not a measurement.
{"step": "SiHN(CH3)2* → N(CH3)2* + SiH*", "face": "tetragonal MoSi₂(112)", "about": "Part of a network of reactions for the thermal atomic layer deposition of MoSi2 on itself. The slab was cut from the crystal at rev-vdW-DF2's lattice (a = 3.215, c = 7.867 Å), and is 8.3 Å thick, with its lowest 57% of atoms held and Si outermost. In rev-vdW-DF2 it had the lowest surface energy of 19 endings of 9 low-index faces that aren't polar, each in its smallest cell, at chemical potentials midway between those of the film's equilibria with its two neighbouring solids. In rev-vdW-DF2's tests of this slab with Cl, CO and an adatom, a finer k-mesh than the energies' moved an energy of adsorption by up to 0.02 eV (1.8%), a wider cell (where the site was the same) by 0.03 eV (2.3%), and more held layers by 0.09 eV (7.4%), where the percentages are of those energies' mean size. Its outer atoms shift off their symmetric places, in patterns that lie within 0.02 eV a cell of one another. The film is taken to be this form of the crystal, though it may grow in another, or be amorphous.", "method": "Plane-wave PAW DFT in our DFT code. rev-vdW-DF2 made the structures and vibrations, from starts that learned potentials proposed, and r²SCAN+rVV10, optB88-vdW and RPBE are single points on those structures. optB88-vdW is close kin to rev-vdW-DF2, so their agreement shows little, and RPBE has no dispersion, so it binds large fragments too weakly. A star marks what is adsorbed. Each fragment is alone in its cell on a clean face, where a film that grows is crowded and rough. Energies are electronic, with no zero-point energy unless they say so. The slab is Mo24Si60, with its lowest 48 atoms held, in a cell of 1.24 nm² by 25 Å, with a dipole correction. Its k-mesh is 2×2 shifted for structures and 3×3 for energies, which are extrapolated from a Gaussian smearing of 0.2 eV. Each energy had a search for lower electronic states. rev-vdW-DF2's also tested for a magnet, and the other methods have spin only where it found one. Wavenumbers are with the slab held still, so by the reduced mass the stretch of a bond to one of its atoms is too low, by up to about half where that atom is much the lighter. Reactants and products are each at their lowest found, and apart, from runs that aren't among those timed here. Atoms count as bonded within 1.22 times the sum of their covalent radii plus 0.1 Å, and hollows of different stacking aren't told apart.", "search": "The learned potential PET-MAD began 18 scans and 40 guesses with the bonds half made, and refined the lowest, which it also tried at 24 other places. Another learned potential climbed from 32 copies of the lowest tops. DFT tried 2 of the lowest paths, and a lower one may exist. Moves between sites and conformers are taken to be faster than the step. One calculator jumped between all these structures, which is the likely cause of any warning on its trajectory's energy.", "known_errors": ["Against 15 barriers of small molecules on Ru, Rh, Ir and NiAl, derived from measurements (three are those of functionals that match molecular beams, one of them RPBE), the mean absolute error was 0.41 eV (46% of the mean size) in rev-vdW-DF2, 0.50 (55%) in r²SCAN+rVV10, 0.35 (39%) in optB88-vdW and 0.16 (18%) in RPBE. On average rev-vdW-DF2 put the 7 from the gas 0.56 eV (77%) too low, the 5 splittings on the surface 0.29 eV (31%) too low and the 3 recombinations 0.28 eV (22%) too high. In rev-vdW-DF2, 29 differences between them of over 0.2 eV (0.87 on average) were 58% off, and 86% had the right sign. So rev-vdW-DF2 missed our pass mark (0.2 eV and 25%, with differences under 50% off and 85% right in sign). RPBE met it. Trends between faces are barely tested. No measured case had a halogen, a precursor or a large ligand, or was on Mo or a silicide.", "A random 162 steps were searched again on PET-MAD alone, about three times as hard and from another seed. In rev-vdW-DF2 its top was over 0.1 eV lower (about 14% of a typical barrier) in 24, and that much higher in 11. Only 10 of the lower ones were converged saddles that lead to the products, and those were at most 0.5 eV lower.", "As a test of the program alone, VASP made r²SCAN+rVV10 single points on the same structures for 1099 steps of smaller fragments without spin. Its barriers differed from our DFT code's by a mean 0.004 eV (0.6% of their mean size), and by at most 0.03."], "outcome": "The top is a saddle that was converged on DFT's forces, with a negative curvature along its mode. DFT relaxations from its two sides gave the structures before and after it. Those could stop at 0.05 eV/Å, so either may be a shelf and no true minimum.", "top_above_the_reactants_eV": {"rev-vdW-DF2": 0.07, "r²SCAN+rVV10": 0.1, "optB88-vdW": 0.06, "RPBE": -0.01, "range": "0.11 eV, of values near zero (0.04 eV without RPBE)"}, "reaction_energy_eV": {"rev-vdW-DF2": 0.02, "r²SCAN+rVV10": 0.0, "optB88-vdW": -0.02, "RPBE": -0.21, "range": "0.23 eV, of values near zero (0.04 eV without RPBE)", "signs": "too near zero to tell"}, "rates": {"about": "By transition-state theory, at kT/h over the highest in free energy of the top and the two sides, with no tunnelling, diffusion or count of equivalent paths. Where two fragments meet, a constant is per site, and is to be multiplied by both coverages. The adsorbate's atoms vibrate harmonically on a rigid slab, with imaginary modes and those under 50 cm⁻¹ raised to that, which understates the entropy of what is loosely bound.", "°C": [200, 300, 400], "forward": {"rev-vdW-DF2_zero_point_change_to_the_top_eV": -0.03, "rev-vdW-DF2_prefactor_over_the_top_at_300_°C_per_s": "7.7e+12", "log10_rate_constant_per_s": {"rev-vdW-DF2": [12.4, 12.5, 12.6], "r²SCAN+rVV10": [12.1, 12.3, 12.4], "optB88-vdW": [12.5, 12.6, 12.7], "RPBE": [13.0, 13.1, 13.1], "range": [0.9, 0.8, 0.7], "range_without_RPBE": [0.4, 0.3, 0.3]}}, "backward": {"rev-vdW-DF2_zero_point_change_to_the_top_eV": 0.01, "rev-vdW-DF2_prefactor_over_the_top_at_300_°C_per_s": "5.6e+11", "log10_rate_constant_per_s": {"rev-vdW-DF2": [11.1, 11.2, 11.3], "r²SCAN+rVV10": [10.6, 10.8, 10.9], "optB88-vdW": [10.7, 10.9, 11.0], "RPBE": [9.2, 9.7, 10.1], "range": [1.9, 1.5, 1.2], "range_without_RPBE": [0.5, 0.4, 0.4]}}}, "in_rev-vdW-DF2": {"apart": {"SiHN(CH3)2*": "N to 1 Si; Si to 1 Mo and 4 Si", "N(CH3)2*": "N to 1 Si", "SiH*": "Si to 1 Mo and 4 Si"}, "along_the_path": {"before": {"eV_against_the_top_on_the_structures_mesh": -0.06, "parting_N5–Si10_Å": 2.03, "bonded": "N to 1 Si; Si to 1 Mo and 4 Si"}, "top": {"eV_against_the_top_on_the_structures_mesh": 0.0, "parting_N5–Si10_Å": 2.47, "bonded": "N to 1 Si; Si to 1 Mo and 4 Si"}, "after": {"eV_against_the_top_on_the_structures_mesh": -0.1, "parting_N5–Si10_Å": 3.24, "bonded": "N to 1 Si; Si to 2 Mo and 4 Si"}}, "at_the_top": {"bonds_to_the_slab_Å": {"N5–Si(s)": [1.79], "Si10–Si(s)": [2.44, 2.52, 2.57, 2.58], "Si10–Mo(s)": [2.65]}, "own_bonds_Å": {"C1–N5": 1.46, "N5–C6": 1.46, "Si10–H11": 1.5}, "bader_charge_e": -0.63, "bader_charges_e": {"C1": 0.32, "N5": -1.41, "C6": 0.32, "Si10": 0.66}, "work_function_eV": {"clean": 4.58, "with_it": 4.03}, "d_band_centre_of_the_bonded_atoms_when_clean_eV": -0.28, "largest_move_of_a_slab_atom_Å": 0.72, "wavenumbers_cm-1": "34i 99 110 138 179 206 238 260 280 290 328 501 514 670 922 1035 1071 1120 1137 1229 1385 1408 1420 1433 1435 1454 2072 2893 2896 2947 2954 2997 3007", "structure_Å": "C1 0.00 0.00 2.62; H2 0.69 -0.33 3.42; H3 -0.93 0.37 3.09; H4 -0.26 -0.86 1.98; N5 0.64 1.04 1.83; C6 1.05 2.18 2.65; H7 1.72 1.84 3.46; H8 1.59 2.92 2.03; H9 0.18 2.68 3.10; Si10 2.64 0.42 0.51; H11 3.23 0.19 1.87; Si(s) 0.26 1.29 0.10; Si(s) 3.02 0.05 -1.87; Mo(s) 2.21 2.46 -1.12; Si(s) 1.35 -1.52 -0.46; Si(s) 4.66 1.70 -0.46"}}, "doubts": ["Some of these results are doubtful; see the notes after them."], "notes_on_the_results": {"doubts": ["SiHN(CH3)2* moves an atom of the slab by 0.82 Å, so it doesn't simply lie on the face as that was cut.", "SiH* moves distant atoms of the slab by up to 0.42 Å, so its energy may include a change of the face itself."]}, "run_times": ["a search for a fragment's poses with the learned potential PET-MAD (95 atoms): 813 s on 16 vCPUs (AMD EPYC).", "a search for a step's saddles with the learned potential PET-MAD (95 atoms): 532 s on 16 vCPUs (AMD EPYC).", "rev-vdW-DF2 search for a saddle and its ends in our DFT code, with the learned potential PET-MAD choosing the steps (95 atoms): 612 s on 16 vCPUs (AMD EPYC).", "rev-vdW-DF2 relaxation of a slab in our DFT code (84 atoms): 23 s on 16 vCPUs (AMD EPYC).", "rev-vdW-DF2 single point on a slab in our DFT code, with a search for lower electronic states, 3 runs (84 to 95 atoms): 16 to 375 s each on 16 vCPUs (AMD EPYC).", "r²SCAN+rVV10 single point on a slab in our DFT code, with a search for lower electronic states, 2 runs (84 to 95 atoms): 92 to 197 s each on 16 vCPUs (AMD EPYC).", "optB88-vdW single point on a slab in our DFT code, with a search for lower electronic states, 2 runs (84 to 95 atoms): 29 to 64 s each on 16 vCPUs (AMD EPYC).", "RPBE single point on a slab in our DFT code, with a search for lower electronic states, 2 runs (84 to 95 atoms): 41 to 48 s each on 16 vCPUs (AMD EPYC).", "searches for saddles and their ends with a learned potential, and not DFT (95 atoms): 24 s on one shared H100.", "rev-vdW-DF2 force constants of an adsorbate by finite differences in our DFT code, 2 runs (95 atoms): 569 to 678 s each on 16 vCPUs (AMD EPYC, Intel Xeon)."]}